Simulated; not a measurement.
{"material": "Au(001) on Pt₂Si(101) (ThH₂ structure)", "family": "metal films on silicides and a germanide", "design": {"metal": "Au(001)", "substrate": "Pt2Si(101)"}, "interface": "Au(001) on Pt₂Si(101) (ThH₂ structure)", "metal_structure": "fcc", "model": "A clean film on a clean face, at 0 K. It is strained to a common cell with at least six of its atoms to a layer, and never to a smaller one or a multiple of that, even where the two lattices match, so it usually meets the face at many different sites. The work of adhesion is the work to part them, or twice the metal's surface energy if that is less. The contact angle follows from it by the Young–Dupré equation.", "method": "r²SCAN+rVV10 with PAW at 450 eV, in the DFT code. The learned potential PET-MAD searched for the face's reconstruction and the film's placing, and DFT relaxed the lowest that it found, with the ceramic's lower half held and the film's outer layers rigid. There is no dipole correction. The metal's surface energy is for the film's own strain, by r²SCAN+rVV10, with its own PAW datasets and a smooth cutoff centred on 420 eV. The crystal was strained in the plane as the film is, and its planes' spacing was relaxed. A slab of eight such planes, with one cell in the plane and so no room to reconstruct, was relaxed, and counted from that crystal. With no strain that method gives 1.38 J/m², against 1.39 at 450 eV in the DFT code. Each material's crystal, the ceramic's surface energy and an insulator's band edges were calculated once beforehand, and aren't among this design's timed runs. The crystals and edges are from the DFT code, and a surface energy whose method isn't given above is from the DFT code.", "check_against_measurements": {"summary": "No measurement of wetting was found for these crystals, so the values are unchecked. On insulating oxides and halides, the same method's changes were 0.73 J/m² off, against 0.84 for predicting none.", "properties": {}}, "caution": "Some of these results are doubtful; see the notes after them.", "work_of_adhesion_J_per_m2": 2.35, "work_to_part_J_per_m2": 2.35, "work_to_part_before_sides_relax_J_per_m2": 2.61, "work_to_part_by_PET_MAD_J_per_m2": 1.84, "given_back_as_sides_relax_J_per_m2": {"film": 0.16, "ceramic": 0.1}, "contact_angle_degrees": 53, "metal_surface_energy_J_per_m2": 1.46, "ceramic_surface_energy_mean_of_both_faces_J_per_m2": 1.71, "first_layer_above_highest_ceramic_atom_angstrom": 1.99, "first_layer_to_nearest_ceramic_atom": {"Au–Pt": {"least_angstrom": 2.62, "mean_angstrom": 2.72, "film_atoms": 11, "film_atoms_near_the_least": 11, "near_means_within_angstrom": 0.35}, "Au–Si": {"least_angstrom": 2.56, "mean_angstrom": 3.08, "film_atoms": 11, "film_atoms_near_the_least": 4, "near_means_within_angstrom": 0.35}}, "in_the_top_angstrom_of_a_cell_of_the_bare_face": "1 Pt and 1 Si", "area_angstrom2": 98.0, "film_principal_strains": [0.0635, -0.0031], "angle_as_laid_between_film_shortest_in_plane_bond_and_face_shortest_repeat_degrees": 6.1, "k_mesh": [4, 2, 1], "crystals": ["Pt₂Si is indexed in I4/mmm, with a = 3.935 Å, c = 5.933 Å, as DFT relaxed it. It started from the Crystallography Open Database's entry 1539010, which PET-MAD relaxed first."], "structure_relaxed_by_PET_MAD": {"cell_angstrom": [[0.26, -6.887, 0.0], [14.104, 3.444, 0.0], [0.0, 0.0, 27.1]], "elements": ["Pt", "Pt", "Pt", "Pt", "Pt", "Pt", "Pt", "Si", "Si", "Si", "Si", "Si", "Si", "Si", "Pt", "Pt", "Pt", "Pt", "Pt", "Pt", "Pt", "Pt", "Pt", "Pt", "Pt", "Pt", "Pt", "Pt", "Si", "Si", "Si", "Si", "Si", "Si", "Si", "Pt", "Pt", "Pt", "Pt", "Pt", "Pt", "Pt", "Pt", "Pt", "Pt", "Pt", "Pt", "Pt", "Pt", "Si", "Si", "Si", "Si", "Si", "Si", "Si", "Pt", "Pt", "Pt", "Pt", "Pt", "Pt", "Pt", "Au", "Au", "Au", "Au", "Au", "Au", "Au", "Au", "Au", "Au", "Au", "Au", "Au", "Au", "Au", "Au", "Au", "Au", "Au", "Au", "Au", "Au", "Au", "Au", "Au", "Au", "Au", "Au", "Au", "Au", "Au", "Au", "Au", "Au", "Au", "Au", "Au", "Au", "Au", "Au", "Au", "Au", "Au", "Au"], "positions_angstrom": [[9.632, -0.83, 5.5], [5.565, -0.83, 5.5], [1.498, -0.83, 5.5], [11.536, 2.613, 5.5], [7.729, -4.274, 5.5], [3.662, -4.274, 5.5], [13.699, -0.83, 5.5], [7.629, -1.97, 6.004], [3.562, -1.97, 6.004], [13.6, 1.473, 6.004], [9.533, 1.473, 6.004], [5.726, -5.414, 6.004], [1.659, -5.414, 6.004], [11.696, -1.97, 6.004], [9.73, -3.131, 6.941], [5.663, -3.131, 6.941], [1.596, -3.131, 6.941], [11.634, 0.312, 6.941], [7.567, 0.312, 6.941], [3.5, 0.312, 6.941], [13.797, -3.131, 6.941], [7.697, -2.007, 8.523], [3.63, -2.007, 8.523], [13.667, 1.436, 8.523], [9.6, 1.436, 8.523], [5.794, -5.451, 8.523], [1.727, -5.451, 8.523], [11.764, -2.007, 8.523], [9.777, -3.156, 9.353], [5.71, -3.156, 9.353], [1.643, -3.156, 9.353], [11.68, 0.288, 9.353], [7.613, 0.288, 9.353], [3.546, 0.288, 9.353], [13.844, -3.156, 9.353], [9.682, -0.855, 10.18], [5.61, -0.854, 10.187], [1.538, -0.852, 10.197], [11.57, 2.595, 10.177], [7.794, -4.309, 10.177], [3.711, -4.289, 10.196], [13.732, -0.852, 10.172], [9.778, -3.152, 11.796], [5.784, -3.18, 11.768], [1.608, -3.15, 11.79], [11.68, 0.309, 11.787], [7.643, 0.264, 11.787], [3.548, 0.296, 11.796], [13.823, -3.16, 11.783], [9.694, -0.886, 12.711], [5.66, -0.852, 12.705], [1.555, -0.894, 12.769], [11.568, 2.61, 12.713], [7.842, -4.307, 12.727], [3.75, -4.36, 12.746], [13.747, -0.81, 12.666], [7.681, -2.011, 13.488], [3.682, -2.054, 13.216], [13.572, 1.505, 13.491], [9.623, 1.395, 13.404], [5.86, -5.436, 13.395], [1.68, -5.454, 13.336], [11.775, -1.974, 13.379], [11.654, -5.898, 15.467], [14.073, -7.545, 15.217], [7.638, -6.811, 15.334], [10.126, -8.325, 15.343], [12.702, -3.29, 15.54], [1.335, -7.496, 15.358], [3.802, -8.759, 15.834], [6.234, -10.102, 15.378], [8.685, -4.069, 15.405], [2.776, -11.493, 15.71], [4.902, -6.068, 15.791], [10.68, -3.682, 17.48], [13.354, -5.018, 17.563], [6.987, -5.125, 17.538], [9.588, -6.394, 17.453], [12.151, -7.869, 17.449], [0.415, -5.591, 17.526], [3.013, -6.784, 17.655], [5.881, -8.036, 17.542], [8.406, -9.175, 17.484], [1.743, -9.619, 17.506], [4.597, -10.813, 17.657], [11.464, -5.688, 19.55], [14.1, -6.94, 19.55], [7.641, -7.254, 19.55], [10.277, -8.506, 19.55], [12.652, -2.871, 19.55], [1.183, -7.567, 19.55], [3.818, -8.819, 19.55], [6.454, -10.071, 19.55], [8.829, -4.436, 19.55], [2.631, -11.636, 19.55], [5.006, -6.001, 19.55], [10.74, -3.653, 21.6], [13.376, -4.906, 21.6], [6.917, -5.219, 21.6], [9.553, -6.471, 21.6], [12.188, -7.723, 21.6], [0.459, -5.532, 21.6], [3.094, -6.784, 21.6], [5.73, -8.036, 21.6], [8.365, -9.288, 21.6], [1.907, -9.601, 21.6], [4.542, -10.854, 21.6]]}, "structure_relaxed_by_DFT": {"cell_angstrom": [[0.26, -6.887, 0.0], [14.104, 3.444, 0.0], [0.0, 0.0, 27.1]], "elements": ["Pt", "Pt", "Pt", "Pt", "Pt", "Pt", "Pt", "Si", "Si", "Si", "Si", "Si", "Si", "Si", "Pt", "Pt", "Pt", "Pt", "Pt", "Pt", "Pt", "Pt", "Pt", "Pt", "Pt", "Pt", "Pt", "Pt", "Si", "Si", "Si", "Si", "Si", "Si", "Si", "Pt", "Pt", "Pt", "Pt", "Pt", "Pt", "Pt", "Pt", "Pt", "Pt", "Pt", "Pt", "Pt", "Pt", "Si", "Si", "Si", "Si", "Si", "Si", "Si", "Pt", "Pt", "Pt", "Pt", "Pt", "Pt", "Pt", "Au", "Au", "Au", "Au", "Au", "Au", "Au", "Au", "Au", "Au", "Au", "Au", "Au", "Au", "Au", "Au", "Au", "Au", "Au", "Au", "Au", "Au", "Au", "Au", "Au", "Au", "Au", "Au", "Au", "Au", "Au", "Au", "Au", "Au", "Au", "Au", "Au", "Au", "Au", "Au", "Au", "Au", "Au", "Au"], "positions_angstrom": [[9.632, -0.83, 5.5], [5.565, -0.83, 5.5], [1.498, -0.83, 5.5], [11.536, 2.613, 5.5], [7.729, -4.274, 5.5], [3.662, -4.274, 5.5], [13.699, -0.83, 5.5], [7.629, -1.97, 6.004], [3.562, -1.97, 6.004], [13.6, 1.473, 6.004], [9.533, 1.473, 6.004], [5.726, -5.414, 6.004], [1.659, -5.414, 6.004], [11.696, -1.97, 6.004], [9.73, -3.131, 6.941], [5.663, -3.131, 6.941], [1.596, -3.131, 6.941], [11.634, 0.312, 6.941], [7.567, 0.312, 6.941], [3.5, 0.312, 6.941], [13.797, -3.131, 6.941], [7.697, -2.007, 8.523], [3.63, -2.007, 8.523], [13.667, 1.436, 8.523], [9.6, 1.436, 8.523], [5.794, -5.451, 8.523], [1.727, -5.451, 8.523], [11.764, -2.007, 8.523], [9.777, -3.156, 9.353], [5.71, -3.156, 9.353], [1.643, -3.156, 9.353], [11.68, 0.288, 9.353], [7.613, 0.288, 9.353], [3.546, 0.288, 9.353], [13.844, -3.156, 9.353], [9.687, -0.863, 10.169], [5.62, -0.86, 10.181], [1.545, -0.856, 10.194], [11.577, 2.588, 10.165], [7.797, -4.315, 10.168], [3.713, -4.294, 10.196], [13.739, -0.857, 10.163], [9.792, -3.168, 11.777], [5.794, -3.194, 11.749], [1.612, -3.168, 11.774], [11.693, 0.298, 11.766], [7.658, 0.256, 11.772], [3.569, 0.285, 11.775], [13.833, -3.17, 11.76], [9.71, -0.9, 12.684], [5.683, -0.866, 12.699], [1.581, -0.916, 12.752], [11.588, 2.599, 12.7], [7.861, -4.32, 12.706], [3.753, -4.385, 12.744], [13.758, -0.828, 12.661], [7.697, -2.025, 13.442], [3.704, -2.075, 13.151], [13.597, 1.49, 13.441], [9.647, 1.383, 13.362], [5.878, -5.448, 13.354], [1.688, -5.484, 13.297], [11.791, -1.99, 13.338], [11.669, -5.868, 15.414], [14.086, -7.494, 15.206], [7.625, -6.84, 15.284], [10.133, -8.306, 15.26], [12.712, -3.256, 15.506], [1.318, -7.516, 15.317], [3.796, -8.751, 15.754], [6.232, -10.102, 15.32], [8.676, -4.085, 15.326], [2.796, -11.467, 15.621], [4.888, -6.089, 15.718], [10.668, -3.681, 17.377], [13.37, -5.021, 17.469], [6.969, -5.127, 17.427], [9.581, -6.379, 17.348], [12.14, -7.878, 17.352], [0.431, -5.577, 17.432], [3.001, -6.772, 17.545], [5.863, -8.049, 17.445], [8.395, -9.162, 17.363], [1.762, -9.615, 17.419], [4.595, -10.818, 17.549], [11.457, -5.689, 19.4], [14.092, -6.941, 19.4], [7.634, -7.254, 19.4], [10.269, -8.507, 19.4], [12.644, -2.872, 19.4], [1.175, -7.568, 19.4], [3.811, -8.82, 19.4], [6.446, -10.072, 19.4], [8.821, -4.437, 19.4], [2.623, -11.637, 19.4], [4.998, -6.002, 19.4], [10.733, -3.654, 21.45], [13.368, -4.906, 21.45], [6.91, -5.22, 21.45], [9.545, -6.472, 21.45], [12.181, -7.724, 21.45], [0.451, -5.532, 21.45], [3.087, -6.785, 21.45], [5.722, -8.037, 21.45], [8.358, -9.289, 21.45], [1.899, -9.602, 21.45], [4.535, -10.854, 21.45]]}, "notes_on_the_results": {"warnings": ["The ceramic's top, from which the height is taken, is at its highest Pt, and 0.24 Å above the bare face's. Of the atoms in its outer 1 Å, 5 of 7 Pt have risen by 0.13 to 0.24 Å. The rest have kept their heights within 0.1 Å.", "To fit the cell, the film's area is enlarged by over 5%. The metal's surface energy is that strained film's. The comparison with measurements used unstrained ones, so it doesn't test this one.", "The work to part, the contact angle and any cap on the work of adhesion are the strained film's too. A thick film or a drop would shed the strain, and its values would need a less strained cell."]}, "run_times": ["search of a film's placings with PET-MAD (107 atoms): 74 s on 16 vCPUs (AMD EPYC).", "r²SCAN+rVV10 relaxation of a slab, 5 runs (44 to 107 atoms): 34 to 547 s each on 16 vCPUs (AMD EPYC, Intel Xeon).", "r²SCAN+rVV10 relaxation of a metal's crystal and slab, 2 runs (8 atoms): 34 to 114 s each on 16 vCPUs (Intel Xeon)."]}